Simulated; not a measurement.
{"series": "IrH(PF3)* → Ir(PF3)* + H*, on the clean faces of conductors", "what_changes": "the face", "about": "These values are gathered from the members' own records, and the series may have further members that aren't given here. A pair of members is compared in the methods that have both. The methods disagree on it if two put it in opposite orders, each by more than any stated margin, and it's otherwise too close to tell if one is within that margin. Signs are counted likewise. A percentage is null where the mean size is within the margin. Agreement between methods doesn't show that they're right.", "quantities": [{"quantity": "the reaction's energy, in eV", "methods_and_checks": ["Plane-wave PAW DFT. rev-vdW-DF2 made the structures and vibrations, from starts that learned potentials proposed, and r²SCAN+rVV10, optB88-vdW and RPBE are single points on those structures. optB88-vdW is close kin to rev-vdW-DF2, so their agreement shows little, and RPBE has no dispersion, so it binds large fragments too weakly. A star marks what is adsorbed. Each fragment is alone in its cell on a clean face, where a film that grows is crowded and rough. Energies are electronic, with no zero-point energy unless they say so. Against 9 binding energies of H, O and small molecules on Ru, Rh and Ir, derived from measurements, the mean absolute error was 0.33 eV (29% of the mean size) in rev-vdW-DF2, 0.49 (43%) in r²SCAN+rVV10, 0.33 (29%) in optB88-vdW and 0.29 (25%) in RPBE. In rev-vdW-DF2, all of them were too strong. RPBE's error is mostly that of NH₃ and two alkanes, which it binds too weakly or not at all. In rev-vdW-DF2, 7 differences between them of over 0.2 eV (0.61 on average) were 25% off, and 100% had the right sign. So rev-vdW-DF2 missed our pass mark (0.2 eV and 25%, with differences under 50% off and 85% right in sign). Trends between faces are barely tested. No measured case had a halogen, a precursor or a large ligand, or was on Mo or a compound. In all 26 whole reactions that were checked against tabulated enthalpies (of metal halides, carbonyls and RuO₄), all four methods put the way from the gaseous precursor to the film too far uphill, by a mean 1.6 to 1.9 eV a molecule (47% to 57% of the mean size). Their spread doesn't show this error, and how it's shared among the steps is unknown."], "members": [{"member": "Ir(111)", "rev-vdW-DF2": 0.13, "r²SCAN+rVV10": 0.13, "optB88-vdW": 0.12, "RPBE": 0.18}, {"member": "IrAl(110)", "rev-vdW-DF2": 0.2, "r²SCAN+rVV10": 0.23, "optB88-vdW": 0.19, "RPBE": 0.16}, {"member": "IrSi(011)", "rev-vdW-DF2": 0.36, "r²SCAN+rVV10": 0.37, "optB88-vdW": 0.38, "RPBE": 0.37}], "agreement": {"margin": 0.05, "all methods but RPBE": {"on_each_member's_sign": {"agree": 3, "disagree": 0}, "on_each_pair's_order": {"agree": 3, "disagree": 0}}, "all methods": {"on_each_member's_sign": {"agree": 3, "disagree": 0}, "on_each_pair's_order": {"agree": 2, "disagree": 0, "too_close_to_tell": 1}}, "r²SCAN+rVV10 against rev-vdW-DF2": {"on_each_member's_sign": {"agree": 3, "disagree": 0}, "on_each_pair's_order": {"agree": 3, "disagree": 0}, "mean_difference": 0.0133, "mean_absolute_difference_as_percent_of_the_mean_size": 5.8, "mean_absolute_difference_in_changes_between_members_as_percent_of_their_mean_size": 13.0}, "optB88-vdW against rev-vdW-DF2": {"on_each_member's_sign": {"agree": 3, "disagree": 0}, "on_each_pair's_order": {"agree": 3, "disagree": 0}, "mean_difference": 0.0, "mean_absolute_difference_as_percent_of_the_mean_size": 5.8, "mean_absolute_difference_in_changes_between_members_as_percent_of_their_mean_size": 13.0}, "RPBE against rev-vdW-DF2": {"on_each_member's_sign": {"agree": 3, "disagree": 0}, "on_each_pair's_order": {"agree": 2, "disagree": 0, "too_close_to_tell": 1}, "mean_difference": 0.00667, "mean_absolute_difference_as_percent_of_the_mean_size": 14.5, "mean_absolute_difference_in_changes_between_members_as_percent_of_their_mean_size": 39.1}}}, {"quantity": "the barrier, as the rise from the reactants to the highest of them, the top and the products, in eV", "methods_and_checks": ["Plane-wave PAW DFT. rev-vdW-DF2 made the structures and vibrations, from starts that learned potentials proposed, and r²SCAN+rVV10, optB88-vdW and RPBE are single points on those structures. optB88-vdW is close kin to rev-vdW-DF2, so their agreement shows little, and RPBE has no dispersion, so it binds large fragments too weakly. A star marks what is adsorbed. Each fragment is alone in its cell on a clean face, where a film that grows is crowded and rough. Energies are electronic, with no zero-point energy unless they say so. Against 15 barriers of small molecules on Ru, Rh, Ir and NiAl, derived from measurements (three are those of functionals that match molecular beams, one of them RPBE), the mean absolute error was 0.41 eV (46% of the mean size) in rev-vdW-DF2, 0.50 (55%) in r²SCAN+rVV10, 0.35 (39%) in optB88-vdW and 0.16 (18%) in RPBE. On average rev-vdW-DF2 put the 7 from the gas 0.56 eV (77%) too low, the 5 splittings on the surface 0.29 eV (31%) too low and the 3 recombinations 0.28 eV (22%) too high. In rev-vdW-DF2, 29 differences between them of over 0.2 eV (0.87 on average) were 58% off, and 86% had the right sign. So rev-vdW-DF2 missed our pass mark (0.2 eV and 25%, with differences under 50% off and 85% right in sign). RPBE met it. Trends between faces are barely tested. No measured case had a halogen, a precursor or a large ligand, or was on Mo or a silicide. In all 26 whole reactions that were checked against tabulated enthalpies (of metal halides, carbonyls and RuO₄), all four methods put the way from the gaseous precursor to the film too far uphill, by a mean 1.6 to 1.9 eV a molecule (47% to 57% of the mean size). Their spread doesn't show this error, and how it's shared among the steps is unknown."], "members": [{"member": "Ir(111)", "rev-vdW-DF2": 0.31, "r²SCAN+rVV10": 0.32, "optB88-vdW": 0.33, "RPBE": 0.4}, {"member": "IrAl(110)", "rev-vdW-DF2": 0.42, "r²SCAN+rVV10": 0.43, "optB88-vdW": 0.44, "RPBE": 0.39}, {"member": "IrSi(011)", "rev-vdW-DF2": 0.85, "r²SCAN+rVV10": 0.89, "optB88-vdW": 0.91, "RPBE": 0.81}], "agreement": {"margin": 0.05, "all methods but RPBE": {"on_each_member's_sign": {"agree": 3, "disagree": 0}, "on_each_pair's_order": {"agree": 3, "disagree": 0}}, "all methods": {"on_each_member's_sign": {"agree": 3, "disagree": 0}, "on_each_pair's_order": {"agree": 2, "disagree": 0, "too_close_to_tell": 1}}, "r²SCAN+rVV10 against rev-vdW-DF2": {"on_each_member's_sign": {"agree": 3, "disagree": 0}, "on_each_pair's_order": {"agree": 3, "disagree": 0}, "mean_difference": 0.02, "mean_absolute_difference_as_percent_of_the_mean_size": 3.8, "mean_absolute_difference_in_changes_between_members_as_percent_of_their_mean_size": 5.6}, "optB88-vdW against rev-vdW-DF2": {"on_each_member's_sign": {"agree": 3, "disagree": 0}, "on_each_pair's_order": {"agree": 3, "disagree": 0}, "mean_difference": 0.0333, "mean_absolute_difference_as_percent_of_the_mean_size": 6.3, "mean_absolute_difference_in_changes_between_members_as_percent_of_their_mean_size": 7.4}, "RPBE against rev-vdW-DF2": {"on_each_member's_sign": {"agree": 3, "disagree": 0}, "on_each_pair's_order": {"agree": 2, "disagree": 0, "too_close_to_tell": 1}, "mean_difference": 0.00667, "mean_absolute_difference_as_percent_of_the_mean_size": 10.1, "mean_absolute_difference_in_changes_between_members_as_percent_of_their_mean_size": 24.1}}}]}